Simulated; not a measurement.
{"property": "XPS core-level shifts at a defect", "host": "monoclinic HfO₂", "formula": "HfO2", "space_group": "P2_1/c", "defect": "an interstitial H next to an interstitial N", "symbol": "H_i–N_i(+2)", "charge": 2, "series": ["Core-level shifts of N in monoclinic HfO₂", "Core-level shifts of the host's atoms around an interstitial guest next to an interstitial H in monoclinic HfO₂"], "method": "Every value is calculated by DFT, and not measured, in the plane-wave PAW program VASP 6.6.1. The cell has 144 sites, on a lattice from r²SCAN in our DFT code, with one mean-value k-point, a cutoff of 410 eV and the PAW files H, Hf_sv_GW, N and O. The start is the lowest state of this charge in an earlier search of many sites, shapes and spins, in r²SCAN and HSE06. Its relaxation is in the meta-GGA r²SCAN, as a closed shell. That state's bonds, charges and core levels are used to choose at most three atoms, within 5.5 Å of the defect. On that structure, r²SCAN, the screened hybrid HSE06 and the GGA PBEsol give each one's binding energy as the difference of two total energies (ΔSCF), without and with a whole core hole. Its electron leaves the cell, the valence electrons relax, and the atoms and the other core electrons are held. The hole has no spin, and there is no spin–orbit coupling. Such an energy holds a constant of the PAW file, so only its shift is given, from a reference in the same supercell. Our own code aligns each cell with the perfect one by its far atoms' core levels, and takes out the potential of a charged defect's images, as Kumagai and Oba's point charges (Phys. Rev. B 89, 195205) in the crystal's calculated static permittivity. Bader charges are from critic2, with the smooth valence density summed in the whole density's basins, so they can differ from all-electron ones. The warm-ups start from neutral atoms' density, which in a charged cell draws a harmless warning from VASP's mixer (BRMIX).", "definitions": "A positive shift is to a higher binding energy. It's that between two peaks of one sample, with one Fermi level, in the limit of few defects. A defect that moves the Fermi level also moves all the peaks together, which isn't counted. A charged defect's own potential is counted, with no screening by free carriers or by a nearby defect of the other sign. The initial-state part is from the Kohn–Sham core level in the ground state, and the screening part is the rest, which is negative where the electrons screen the hole better than at the reference. The final state is the one that an SCF with a closed shell reached, and there are no satellites, widths or intensities. Few atoms lie beside a dilute defect, so a shift doesn't show that its peak could be seen. A small v is a vacancy.", "lab_check": "This method missed its lab check, whose mark was a mean miss of 25%. On 36 shifts of a host's atom with one or two known bonds changed, r²SCAN's mean miss was 0.63 eV, or 56% of the measured shifts' mean size (59% in HSE06 and 52% in PBEsol). Of the 34 that were measured at 0.3 eV or more, it gave 33 the right sign and 1 almost no shift, but it gave the smaller shift of Si–H in silicon the wrong sign. All are lines of O, C, Si, Ge or As, so no metal's line was checked, and none was measured at a lone defect in a bulk crystal. They are of the same bond at a surface, at an interface or in a film, where its strain, screening and charge differ. Our shift was too large in 13 of the 14 where our defect was charged (mostly O–H), and too small in 15 of the 22 where it was neutral. On 6 shifts between two forms of a guest, mostly in heavily doped or implanted samples, r²SCAN's mean miss was 2.55 eV (89%), with every sign right. Most of that miss is from two shifts in SiO₂ between forms of opposite charge, which it made about 2.5 times too large.", "known_error": "In our tests in r²SCAN, a cell about twice as large moved 35 shifts at 16 charged defects by a mean 0.02 eV (1.5% of their mean size) and at most 0.08, and 12 shifts at 6 neutral ones by a mean 0.04 eV (6%) and at most 0.15, at a deep defect in silicon. A cutoff of 600 eV with harder PAW files for the light elements moved 20 shifts by a mean 0.01 eV (0.7%). Like atoms' core levels in the perfect cells differ by up to 0.04 eV, and mostly by under 0.01, so a shift of under 0.1 eV means little. Searching 61 defects again, with three times the random moves, found a lower state at 7 of their 183 stable charges (4%).", "notes": ["H has no core level.", "In our tests on a few gas molecules, this PAW file for Hf, with its frozen core, made Hf 4f shifts from the HfO₂ molecule's line about 0.3 eV (19%) larger than all-electron ΔSCF's in PySCF."], "lines": [{"line": "N 1s", "atom": "N1", "which": "the defect's own N", "neighbours_in_r²SCAN": "1 H at 1.03 Å, 2 O at 1.44 to 1.45 Å and 3 Hf at 2.45 to 2.93 Å", "Bader_charge_in_r²SCAN_e": -0.17, "against": "the line of N_O(-1) in the same crystal", "shift_eV": {"r²SCAN": 7.83, "HSE06": 7.97, "PBEsol": 7.42}, "agreement_between_methods": "The three methods agree on the sign. They span 0.55 eV, or 7% of their mean size.", "parts_in_r²SCAN_eV": {"initial_state": 6.97, "screening": 0.86}, "alignment_and_images_included_in_r²SCAN_eV": 0.62, "reference_sites_in_r²SCAN": [{"neighbours": "4 Hf at 2.10 to 2.17 Å and 4 O at 2.57 to 2.70 Å", "Bader_charge_e": -1.7}]}, {"line": "Hf 4f", "atom": "Hf8", "which": "the Hf whose bonds the defect changes most, or one of several such, which is on or near a site of its own, 2.4 Å from the nearest part of the defect", "neighbours_in_r²SCAN": "7 O at 2.02 to 2.25 Å, 1 H at 2.38 Å and 1 N at 2.45 Å", "Bader_charge_in_r²SCAN_e": 2.61, "against": "the line of Hf in the perfect crystal", "shift_eV": {"r²SCAN": 0.74, "HSE06": 0.78, "PBEsol": 0.68}, "agreement_between_methods": "The three methods agree on the sign. They span 0.10 eV, or 14% of their mean size.", "parts_in_r²SCAN_eV": {"initial_state": 0.77, "screening": -0.03}, "alignment_and_images_included_in_r²SCAN_eV": 0.43, "reference_sites_in_r²SCAN": [{"neighbours": "7 O at 2.04 to 2.25 Å", "Bader_charge_e": 2.65}]}, {"line": "O 1s", "atom": "O3", "which": "the O whose bonds the defect changes most, or one of several such, which is on or near a site of its own, 1.4 Å from the nearest part of the defect", "neighbours_in_r²SCAN": "1 N at 1.44 Å and 3 Hf at 2.21 to 2.39 Å", "Bader_charge_in_r²SCAN_e": -0.89, "against": "the line of O on the same kind of site in the perfect crystal", "shift_eV": {"r²SCAN": 3.29, "HSE06": 3.41, "PBEsol": 3.15}, "shift_from_the_mean_line_of_all_its_sites_eV": {"r²SCAN": 3.04, "HSE06": 3.15, "PBEsol": 2.92}, "agreement_between_methods": "The three methods agree on the sign. They span 0.26 eV, or 8% of their mean size.", "parts_in_r²SCAN_eV": {"initial_state": 3.09, "screening": 0.2}, "alignment_and_images_included_in_r²SCAN_eV": 0.44, "reference_sites_in_r²SCAN": [{"share": 0.5, "neighbours": "4 Hf at 2.14 to 2.25 Å", "Bader_charge_e": -1.35, "shift_from_the_mean_eV": 0.24}, {"is_this_atom's": true, "share": 0.5, "neighbours": "3 Hf at 2.04 to 2.14 Å", "Bader_charge_e": -1.29, "shift_from_the_mean_eV": -0.24}]}], "structure_in_r²SCAN": {"shape": "One N lies between the sites, with 1 H at 1.03 Å, 2 O at 1.44 to 1.45 Å and 3 Hf at 2.45 to 2.93 Å. One H lies between the sites, with 1 N at 1.03 Å and 5 O at 1.96 to 2.11 Å. Those two atoms are 1.03 Å apart.", "largest_force_eV_per_Å": 0.03, "triplet_above_the_closed_shell_at_this_structure_and_k_point_eV": 4.71, "nearest_and_most_shifted_atoms": {"columns": "atom, x, y and z (Å from the defect's middle), Bader charge (e), and initial-state shift (eV; Hf 4f, N 1s and O 1s) from its own site in the perfect crystal, or for one of the defect's own atoms from its reference", "rows": ["N1 -0.356 0.187 -0.325 -0.17 +6.97", "H2 0.356 -0.187 0.325 +0.49 –", "O3 0.116 1.494 -0.691 -0.89 +3.09", "O4 -0.218 -0.663 -1.485 -0.89 +3.12", "O5 -0.125 0.963 1.943 -1.29 +0.46", "O6 -0.715 -1.801 0.996 -1.29 +0.32", "O7 2.156 -1.221 -0.028 -1.36 +0.52", "Hf8 1.781 0.238 -1.532 +2.61 +0.77", "Hf9 -1.856 -0.155 1.611 +2.66 +0.44", "O10 -2.568 1.357 0.238 -1.34 +0.26", "O11 2.555 1.313 0.168 -1.35 +0.70", "Hf12 1.062 -2.800 1.206 +2.65 +0.32", "O13 1.691 -1.295 2.582 -1.35 +0.35", "Hf14 1.080 2.474 1.262 +2.65 +0.63", "O15 -2.057 1.378 -2.382 -1.35 +0.48", "Hf16 -1.484 -2.454 -0.917 +2.65 +0.64", "Hf17 -1.004 -0.113 -3.627 +2.65 +0.63", "O18 2.596 -1.279 -2.643 -1.33 +0.70", "O19 3.158 1.413 -2.438 -1.33 +0.69"]}, "references": {"N_O(-1)": "One N lies on a 4-fold site of O, with 4 Hf at 2.10 to 2.17 Å and 4 O at 2.57 to 2.70 Å. The site of O that holds N is of kind 1 of 2, which has 4 Hf at 2.14 to 2.25 Å in the perfect crystal."}, "primitive_cell_Å": ["5.1136 0.0000 -0.0068", "0.0000 5.1816 0.0000", "-0.8647 0.0000 5.2237"], "supercell_matrix": [[-1, 2, -1], [1, 2, 1], [2, -1, -1]], "nearest_image_Å": 12.4}, "run_times": ["r²SCAN relaxation in VASP, with core levels and a triplet's single point, 2 runs (144 to 146 atoms): 472 to 745 s each on 16 vCPUs (AMD EPYC).", "r²SCAN relaxation of the perfect cell in VASP, with core levels and Bader charges (144 atoms): 341 s on 16 vCPUs (AMD EPYC).", "r²SCAN single point in VASP, and its Bader charges in critic2, 3 runs (144 to 146 atoms): 174 to 274 s each on 16 vCPUs (AMD EPYC, Intel Xeon).", "r²SCAN single points without a core hole and with each, in VASP, from a semilocal warm-up, 4 runs (144 to 146 atoms): 404 to 914 s each on 16 vCPUs (AMD EPYC, Intel Xeon).", "HSE06 single point without a core hole, in VASP, from a semilocal warm-up, 3 runs (144 to 146 atoms): 1,096 to 1,379 s each on 16 vCPUs (AMD EPYC, Intel Xeon).", "HSE06 single point with a core hole, in VASP, from a semilocal warm-up, 7 runs (144 to 146 atoms): 1,254 to 2,344 s each on 16 vCPUs (AMD EPYC, Intel Xeon).", "PBEsol single points without a core hole and with each, in VASP, from a semilocal warm-up, 4 runs (144 to 146 atoms): 370 to 1,055 s each on 16 vCPUs (AMD EPYC, Intel Xeon).", "PBEsol single point without a core hole, in VASP, from a semilocal warm-up (144 atoms): 222 s on 16 vCPUs (AMD EPYC)."]}